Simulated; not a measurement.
{"formula": "Cu3PSe2S2", "space_group": "Pmn2_1", "property": "point defect", "of": {"defect": "Se vacancy", "site": ["Se", "2a", 0, 0.1435, 0.6127]}, "method": {"name": "HSE06 supercell at one k-point, with the atoms held where r²SCAN left them after a search in PBEsol, and corrected for its size", "program": "VASP 6.6.1, with our DFT code for the band gap and the permittivities, and pydefect 0.10.1 for the correction", "known_error": "Seven anion vacancies' levels were 0.5 eV from measured ones on average."}, "notes": ["VASP then ran HSE06 on one of the defect's structures and on the perfect cell, with the atoms held. Those are the states that were stable in r²SCAN or might become so, and the hybrid hasn't tested any other charge. The valence-band top is the perfect cell's highest level, moved by r²SCAN's step from its k-point to the true top, and the gap of 1.6 eV is HSE06's by our DFT code.", "The remaining notes are on the crystal's structure and ground state.", "r²SCAN puts Cu's and Ag's filled d levels too high, so such a compound's gap is typically 0.6 to 1.1 eV too narrow, and can close."], "caution": "Some of these results are doubtful; see the notes after them.", "structure": {"cell": {"a": 7.371, "b": 6.509, "c": 6.238}, "sites": [["Cu", "2a", 0, 0.1721, 0], ["Cu", "4b", 0.2476, 0.3406, 0.4621], ["P", "2a", 0, 0.8188, 0.492], ["Se", "2a", 0, 0.1435, 0.6127], ["Se", "2a", 0, 0.8241, 0.1311], ["S", "4b", 0.2348, 0.6623, 0.6016]], "relaxed_in": "r²SCAN", "starting_structure": "a calculated one from the Materials Project"}, "values": {"host_band_gap_eV": 1.57, "stable_charges": [0], "further_charges_may_be_stable": true, "transition_levels": []}, "ground_state": {"method": "r²SCAN", "program": "our DFT code", "energy_above_hull_meV_per_atom": 19, "magnetic_order": "none"}, "notes_on_the_results": {"notes": ["Charges from +2 to 0 were calculated, in a supercell of 64 atoms whose images lie 11.6 Å apart. There, at one mean-value k-point, away from Γ, VASP relaxed seven defect structures with PBEsol, and then, with r²SCAN, the best at each charge that the defect held. A relaxation stops, often at its first step in the second functional, once it is predicted to gain under 4 meV more in the first or 8 meV in the second, and that gain is counted. One that runs out of steps may have up to 50 meV left. The size correction (after Kumagai and Oba) uses a static permittivity of 11.4 to 11.8 by axis. Of two sites it is on the one that is lowest at a charge of +2, by 0.33 eV in PBEsol. Its other charges were started only there, and on another site its levels may differ.", "The defect is neutral at every Fermi level, with no level found in the gap. No positive state was found to be stable in the gap. No negative state was found to be stable in the gap.", "Counting from the valence-band top, the study from r²SCAN's energies, in the same gap, has no level in the gap.", "At a charge of 0, its nearest P (at first 2.24 Å away) moves about 0.25 Å inwards, and its 3 nearest Cu (at first 2.42 Å away) move about 0.7 Å outwards.", "No run was made at a negative charge, since the search stops where PBEsol shows no level of the defect's own for more electrons, so such a state isn't ruled out."]}, "run_times": {"this_property": ["Our DFT code, r²SCAN single point (16 atoms, 36 k-points): 16 s on 4 vCPUs (Intel Xeon Platinum 8488C).", "Our DFT code, HSE06 single point with band energies (16 atoms, 54 k-points, bands at 3 k-points): 4.8 min on 16 vCPUs (Intel Xeon).", "Our DFT code, r²SCAN single point with band energies (16 atoms, 64 k-points, bands at 4 k-points): 5 s on 16 vCPUs (AMD EPYC).", "Our DFT code, r²SCAN DFPT Γ-point phonons, permittivity and Born charges with their ground state (16 atoms, 96 k-points, 504-point k-mesh for the density and further k-points of its own for the field's response): 4.5 min on 16 vCPUs (AMD EPYC).", "pydefect, finite-size charge corrections, 4 runs: 2 s each on 4 vCPUs (Intel Xeon), summing to 8 s.", "Its runs, timed or not, include those on the perfect crystal, and the semilocal search for the defect's structures."]}}